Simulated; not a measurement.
{"formula": "C26H26BrN3O3", "space_group": "P1", "property": "electric field gradients and quadrupole couplings", "method": {"name": "r²SCAN+rVV10", "program": "dft", "known_error": "In our tests on 74 crystals, 83 quadrupole couplings of various elements lay typically 10% from the measured ones, and within 25% four times in five, though small ones can be far off."}, "notes": ["The gradients are for atoms at rest. Vzz is the tensor's principal value of largest size. A coupling is the size of eQVzz/h, for the isotope's tabulated quadrupole moment Q (Stone, IAEA, INDC(NDS)-0833, 2021). A site's number counts its element's sites in the structure's order.", "Our tests had no ²H, and no ¹⁴N in a molecule. Where water or a CH₃, NH₃ or NH₄ group turns, a measured coupling is an average, and can be far smaller.", "The remaining notes are on the crystal's structure and ground state.", "In a crystal of molecules, the gap in r²SCAN+rVV10 was typically 35 to 45% narrower than by G₀W₀ in our tests."], "caution": "Some of these results are doubtful; see the notes after them.", "structure": {"cell": {"a": 5.307, "b": 10.571, "c": 10.847, "alpha": 73.38, "beta": 88.08, "gamma": 78.44}, "sites": [["C", "1a", 0, 0, 0], ["C", "1a", 0.0002, 0.1748, 0.3035], ["C", "1a", 0.0536, 0.5544, 0.5782], ["C", "1a", 0.0774, 0.6053, 0.1637], ["C", "1a", 0.173, 0.043, 0.5273], ["C", "1a", 0.2314, 0.1283, 0.3952], ["C", "1a", 0.3439, 0.6952, 0.8329], ["C", "1a", 0.3397, 0.2478, 0.4054], ["C", "1a", 0.406, 0.5555, 0.8844], ["C", "1a", 0.4286, 0.9401, 0.3117], ["C", "1a", 0.4668, 0.7785, 0.8764], ["C", "1a", 0.5182, 0.2772, 0.0153], ["C", "1a", 0.5913, 0.5, 0.983], ["C", "1a", 0.6536, 0.5372, 0.4294], ["C", "1a", 0.6611, 0.7231, 0.9733], ["C", "1a", 0.7077, 0.7495, 0.2576], ["C", "1a", 0.7229, 0.5823, 0.0272], ["C", "1a", 0.7228, 0.4385, 0.5457], ["C", "1a", 0.7351, 1.0055, 0.8277], ["C", "1a", 0.7813, 0.6442, 0.386], ["C", "1a", 0.8004, 0.8059, 0.0221], ["C", "1a", 0.8348, 0.9319, 0.9535], ["C", "1a", 0.9177, 0.5138, 0.1338], ["C", "1a", 0.9209, 0.7451, 0.155], ["C", "1a", 0.9247, 0.4482, 0.6183], ["C", "1a", 0.9805, 0.6522, 0.4625], ["H", "1a", 0.0415, 0.4282, 0.111], ["H", "1a", 0.0528, 0.806, 0.1718], ["H", "1a", 0.0578, 0.2115, 0.2044], ["H", "1a", 0.0841, 0.7339, 0.4307], ["H", "1a", 0.0308, 0.1045, 0.5724], ["H", "1a", 0.0937, 0.9578, 0.5202], ["H", "1a", 0.1648, 0.5604, 0.2599], ["H", "1a", 0.2131, 0.5598, 0.6349], ["H", "1a", 0.2334, 0.6175, 0.0959], ["H", "1a", 0.1936, 0.7392, 0.759], ["H", "1a", 0.1951, 0.3137, 0.4449], ["H", "1a", 0.3055, 0.4914, 0.8509], ["H", "1a", 0.3108, 0.3089, 0.0235], ["H", "1a", 0.3922, 0.3048, 0.3103], ["H", "1a", 0.3468, 1.0073, 0.5885], ["H", "1a", 0.4072, 0.8863, 0.8378], ["H", "1a", 0.5096, 0.2129, 0.4691], ["H", "1a", 0.4958, 0.5302, 0.3723], ["H", "1a", 0.5597, 0.2703, 0.9178], ["H", "1a", 0.5298, 0.7335, 0.2219], ["H", "1a", 0.5838, 0.1801, 0.0853], ["H", "1a", 0.6224, 0.3557, 0.5791], ["H", "1a", 0.8139, 0.921, 0.2856], ["H", "1a", 0.8157, 0.4681, 0.2194], ["H", "1a", 0.8695, 0.2569, 0.3286], ["H", "1a", 0.8945, 0.0955, 0.3099], ["O", "1a", 0.2343, 0.8929, 0.3185], ["O", "1a", 0.4494, 0.0519, 0.3412], ["O", "1a", 0.655, 0.3676, 0.0467], ["N", "1a", 0.1414, 0.058, 0.0285], ["N", "1a", 0.6576, 0.8856, 0.2696], ["N", "1a", 0.6609, 0.0736, 0.7266], ["Br", "1a", 0.0334, 0.3117, 0.7736]], "relaxed_in": "r²SCAN+rVV10", "starting_structure": "a measured one from the Crystallography Open Database"}, "values": {"sites": {"C1": {"Vzz_1e21_V_per_m2": -3.26, "asymmetry": 0.03}, "C2": {"Vzz_1e21_V_per_m2": 0.76, "asymmetry": 0.58}, "C3": {"Vzz_1e21_V_per_m2": 2.56, "asymmetry": 0.23}, "C4": {"Vzz_1e21_V_per_m2": -0.82, "asymmetry": 0.99}, "C5": {"Vzz_1e21_V_per_m2": 0.82, "asymmetry": 0.11}, "C6": {"Vzz_1e21_V_per_m2": 5.12, "asymmetry": 0.03}, "C7": {"Vzz_1e21_V_per_m2": 2.9, "asymmetry": 0.13}, "C8": {"Vzz_1e21_V_per_m2": 0.65, "asymmetry": 0.49}, "C9": {"Vzz_1e21_V_per_m2": 2.39, "asymmetry": 0.17}, "C10": {"Vzz_1e21_V_per_m2": 2.34, "asymmetry": 0.91}, "C11": {"Vzz_1e21_V_per_m2": 2.51, "asymmetry": 0.28}, "C12": {"Vzz_1e21_V_per_m2": 4.72, "asymmetry": 0.11}, "C13": {"Vzz_1e21_V_per_m2": -3.3, "asymmetry": 0.13}, "C14": {"Vzz_1e21_V_per_m2": 2.75, "asymmetry": 0.15}, "C15": {"Vzz_1e21_V_per_m2": 1.92, "asymmetry": 0.68}, "C16": {"Vzz_1e21_V_per_m2": 2.33, "asymmetry": 0.66}, "C17": {"Vzz_1e21_V_per_m2": 2.41, "asymmetry": 0.08}, "C18": {"Vzz_1e21_V_per_m2": 2.56, "asymmetry": 0.19}, "C19": {"Vzz_1e21_V_per_m2": -3.18, "asymmetry": 0.04}, "C20": {"Vzz_1e21_V_per_m2": 2.48, "asymmetry": 0.45}, "C21": {"Vzz_1e21_V_per_m2": 4.21, "asymmetry": 0.09}, "C22": {"Vzz_1e21_V_per_m2": 1.67, "asymmetry": 0.27}, "C23": {"Vzz_1e21_V_per_m2": 0.72, "asymmetry": 0.28}, "C24": {"Vzz_1e21_V_per_m2": -1.28, "asymmetry": 0.69}, "C25": {"Vzz_1e21_V_per_m2": -3.47, "asymmetry": 0.54}, "C26": {"Vzz_1e21_V_per_m2": 3.23, "asymmetry": 0.17}, "H1": {"Vzz_1e21_V_per_m2": 2.79, "asymmetry": 0.03, "isotope": "2H", "quadrupole_coupling_size_MHz": 0.193, "highest_NQR_line_MHz": 0.146}, "H2": {"Vzz_1e21_V_per_m2": 2.54, "asymmetry": 0.01, "isotope": "2H", "quadrupole_coupling_size_MHz": 0.175, "highest_NQR_line_MHz": 0.132}, "H3": {"Vzz_1e21_V_per_m2": 2.83, "asymmetry": 0.02, "isotope": "2H", "quadrupole_coupling_size_MHz": 0.196, "highest_NQR_line_MHz": 0.148}, "H4": {"Vzz_1e21_V_per_m2": 2.68, "asymmetry": 0.07, "isotope": "2H", "quadrupole_coupling_size_MHz": 0.185, "highest_NQR_line_MHz": 0.142}, "H5": {"Vzz_1e21_V_per_m2": 2.78, "asymmetry": 0.04, "isotope": "2H", "quadrupole_coupling_size_MHz": 0.192, "highest_NQR_line_MHz": 0.146}, "H6": {"Vzz_1e21_V_per_m2": 2.82, "asymmetry": 0.03, "isotope": "2H", "quadrupole_coupling_size_MHz": 0.195, "highest_NQR_line_MHz": 0.148}, "H7": {"Vzz_1e21_V_per_m2": 2.78, "asymmetry": 0.02, "isotope": "2H", "quadrupole_coupling_size_MHz": 0.192, "highest_NQR_line_MHz": 0.145}, "H8": {"Vzz_1e21_V_per_m2": 2.9, "asymmetry": 0.07, "isotope": "2H", "quadrupole_coupling_size_MHz": 0.2, "highest_NQR_line_MHz": 0.153}, "H9": {"Vzz_1e21_V_per_m2": 2.74, "asymmetry": 0.03, "isotope": "2H", "quadrupole_coupling_size_MHz": 0.189, "highest_NQR_line_MHz": 0.143}, "H10": {"Vzz_1e21_V_per_m2": 2.87, "asymmetry": 0.07, "isotope": "2H", "quadrupole_coupling_size_MHz": 0.198, "highest_NQR_line_MHz": 0.152}, "H11": {"Vzz_1e21_V_per_m2": 2.78, "asymmetry": 0.03, "isotope": "2H", "quadrupole_coupling_size_MHz": 0.192, "highest_NQR_line_MHz": 0.146}, "H12": {"Vzz_1e21_V_per_m2": 2.84, "asymmetry": 0.08, "isotope": "2H", "quadrupole_coupling_size_MHz": 0.196, "highest_NQR_line_MHz": 0.151}, "H13": {"Vzz_1e21_V_per_m2": 2.72, "asymmetry": 0.08, "isotope": "2H", "quadrupole_coupling_size_MHz": 0.188, "highest_NQR_line_MHz": 0.145}, "H14": {"Vzz_1e21_V_per_m2": 2.78, "asymmetry": 0.03, "isotope": "2H", "quadrupole_coupling_size_MHz": 0.192, "highest_NQR_line_MHz": 0.145}, "H15": {"Vzz_1e21_V_per_m2": 2.78, "asymmetry": 0.04, "isotope": "2H", "quadrupole_coupling_size_MHz": 0.192, "highest_NQR_line_MHz": 0.146}, "H16": {"Vzz_1e21_V_per_m2": 2.89, "asymmetry": 0.09, "isotope": "2H", "quadrupole_coupling_size_MHz": 0.2, "highest_NQR_line_MHz": 0.154}, "H17": {"Vzz_1e21_V_per_m2": 2.78, "asymmetry": 0.04, "isotope": "2H", "quadrupole_coupling_size_MHz": 0.192, "highest_NQR_line_MHz": 0.146}, "H18": {"Vzz_1e21_V_per_m2": 2.89, "asymmetry": 0.07, "isotope": "2H", "quadrupole_coupling_size_MHz": 0.2, "highest_NQR_line_MHz": 0.153}, "H19": {"Vzz_1e21_V_per_m2": 2.68, "asymmetry": 0.08, "isotope": "2H", "quadrupole_coupling_size_MHz": 0.185, "highest_NQR_line_MHz": 0.142}, "H20": {"Vzz_1e21_V_per_m2": 2.65, "asymmetry": 0.04, "isotope": "2H", "quadrupole_coupling_size_MHz": 0.183, "highest_NQR_line_MHz": 0.139}, "H21": {"Vzz_1e21_V_per_m2": 2.78, "asymmetry": 0.08, "isotope": "2H", "quadrupole_coupling_size_MHz": 0.192, "highest_NQR_line_MHz": 0.148}, "H22": {"Vzz_1e21_V_per_m2": 2.83, "asymmetry": 0.07, "isotope": "2H", "quadrupole_coupling_size_MHz": 0.195, "highest_NQR_line_MHz": 0.15}, "H23": {"Vzz_1e21_V_per_m2": 3.43, "asymmetry": 0.2, "isotope": "2H", "quadrupole_coupling_size_MHz": 0.237, "highest_NQR_line_MHz": 0.189}, "H24": {"Vzz_1e21_V_per_m2": 2.71, "asymmetry": 0.03, "isotope": "2H", "quadrupole_coupling_size_MHz": 0.187, "highest_NQR_line_MHz": 0.142}, "H25": {"Vzz_1e21_V_per_m2": 2.84, "asymmetry": 0.03, "isotope": "2H", "quadrupole_coupling_size_MHz": 0.197, "highest_NQR_line_MHz": 0.149}, "H26": {"Vzz_1e21_V_per_m2": 2.94, "asymmetry": 0.04, "isotope": "2H", "quadrupole_coupling_size_MHz": 0.203, "highest_NQR_line_MHz": 0.154}, "O1": {"Vzz_1e21_V_per_m2": -12.9, "asymmetry": 0.59, "isotope": "17O", "quadrupole_coupling_size_MHz": 8.01, "highest_NQR_line_MHz": 2.27}, "O2": {"Vzz_1e21_V_per_m2": 16.3, "asymmetry": 0.46, "isotope": "17O", "quadrupole_coupling_size_MHz": 10.1, "highest_NQR_line_MHz": 2.92}, "O3": {"Vzz_1e21_V_per_m2": 17.3, "asymmetry": 0.59, "isotope": "17O", "quadrupole_coupling_size_MHz": 10.7, "highest_NQR_line_MHz": 3.03}, "N1": {"Vzz_1e21_V_per_m2": -8.1, "asymmetry": 0.21, "isotope": "14N", "quadrupole_coupling_size_MHz": 4.01, "highest_NQR_line_MHz": 3.22}, "N2": {"Vzz_1e21_V_per_m2": -9.6, "asymmetry": 0.19, "isotope": "14N", "quadrupole_coupling_size_MHz": 4.74, "highest_NQR_line_MHz": 3.78}, "N3": {"Vzz_1e21_V_per_m2": -8.26, "asymmetry": 0.14, "isotope": "14N", "quadrupole_coupling_size_MHz": 4.08, "highest_NQR_line_MHz": 3.2}, "Br": {"Vzz_1e21_V_per_m2": 74.1, "asymmetry": 0.09, "Vzz_axis": "towards a neighbouring C", "isotope": "79Br", "quadrupole_coupling_size_MHz": 553, "highest_NQR_line_MHz": 277}}}, "ground_state": {"method": "r²SCAN+rVV10", "program": "dft", "energy_above_hull_meV_per_atom": 225, "magnetic_order": "none"}, "notes_on_the_results": {"notes": ["By Löwdin's projections, Br's p orbital along the axis of Vzz holds 1.19 electrons, and the two across it 1.94 each on average. These counts move charge from anions to cations, so they compare only between sites with like neighbours, and to about 0.03 electron. In our tests such counts followed large changes of a gradient, but not always those of about 10%.", "Where the asymmetry is near 1, Vzz's sign and axis say little."]}, "run_times": {"this_property": ["r²SCAN+rVV10 single point with electric field gradients (59 atoms, 72 k-points): 55 s on 16 vCPUs (AMD EPYC).", "r²SCAN+rVV10 single point (59 atoms, 72 k-points): 63 s on 16 vCPUs (AMD EPYC).", "Together these used 31 vCPU-minutes."]}}